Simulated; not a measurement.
{"formula": "HoCoO3", "space_group": "Pnma", "property": "relaxed structure and ground state", "method": {"name": "BLYP", "program": "our DFT code", "in_general": "The crystal is relaxed with density functional theory in our DFT code, a plane-wave PAW code, using BLYP, a GGA functional, with spin. DFT starts from a learned potential's guess (PET-MAD or PET-OMat) where that lies near the starting structure, and from the starting structure too where the guess goes far. A few collinear magnetic orders are tried wherever a moment survives, and the relaxation keeps the starting symmetry unless such an order lowers it. All this is at 0 K, for perfectly ordered crystals, without zero-point energy, spin–orbit coupling, a Hubbard U or long-range dispersion forces.", "caveats": ["Holding 4f in the core can leave false steps in formation energy against La and Lu, which keep it in the valence. We haven't measured them in BLYP. A frozen 4f shell overstates the lanthanides' contraction. In our r²SCAN tests against measured cells, insulators' volumes were typically 2% too large with Pr or Nd and 1 to 2% too small with Dy to Tm, against 0.5% too large with Y, La or Lu.", "Our PAW files hold the 4f electrons of Ho in the core, as those of a trivalent ion, so its 4f moments and levels are left out unless a method treats that shell by name."]}, "notes": ["Ho is calculated as trivalent, with its 4f electrons held in the core, so their moment and levels are left out. Its PAW file is pslibrary's, regenerated by Quantum ESPRESSO 7.5's atomic code with an added f projector that was set by agreement with VASP.", "Holding 4f in the core can leave false steps in formation energy against La and Lu, which keep it in the valence. We haven't measured them in BLYP. A frozen 4f shell overstates the lanthanides' contraction. In our r²SCAN tests against measured cells, insulators' volumes were typically 2% too large with Pr or Nd and 1 to 2% too small with Dy to Tm, against 0.5% too large with Y, La or Lu."], "structure": {"cell": {"a": 5.555, "b": 7.46, "c": 5.201}, "sites": [["Ho", "4c", 0.076, 0.25, 0.4789], ["Co", "4a", 0, 0, 0], ["O", "4c", 0.4664, 0.25, 0.6076], ["O", "8d", 0.1972, 0.5535, 0.6906]], "relaxed_in": "BLYP", "starting_structure": "a measured one from the Crystallography Open Database", "before_relaxation": {"space_group": "Pnma", "cell": {"a": 5.416, "b": 7.375, "c": 5.144}, "sites": [["Ho", "4c", 0.068, 0.25, 0.482], ["Co", "4a", 0, 0, 0], ["O", "4c", 0.4747, 0.25, 0.5957], ["O", "8d", 0.1999, 0.5485, 0.6952]]}}, "values": {"volume_Å3_per_atom": 10.78, "density_g_per_cm3": 8.38, "formation_energy_eV_per_atom": -2.418, "band_gap_eV": 0.49, "least_direct_gap_eV": 0.49, "magnetic_order_without_4f_moments": "none"}, "measured": ["Measured at an unlisted temperature: a = 5.416 Å, b = 7.375 Å and c = 5.144 Å (Alonso et al., Journal of Materials Chemistry 16, 1555, 2006; COD 7221402). The relaxed volume is 4.9% larger. In the measured cell, the relaxed fractional coordinates put every atom within 0.08 Å of its measured place."], "notes_on_the_results": {"notes": ["Relaxed HoCoO₃: space group Pnma, 20 atoms in the primitive cell, 10.78 Å³ per atom, 8.38 g/cm³", "Neighbours: Ho has 8 O at 2.24 to 2.61 Å [1 more O at 3.11 Å]. Co has 6 O (2 at 1.96 and 4 at 1.99 Å) [CoO₆ octahedron]. O1 has 2 Co at 1.96 Å (145° apart) and 2 Ho at 2.24 and 2.27 Å. O2 has 2 Co at 1.99 Å (146° apart) and 3 Ho (1 at 2.29, 1 at 2.45 and 1 at 2.61 Å). The shortest Ho–Co distance is 3.01 Å, Ho–Ho 3.66 Å and Co–Co 3.73 Å.", "Formation energy: −2.418 eV per atom, from hcp Ho (space group P6_3/mmc), ferromagnetic hcp Co (space group P6_3/mmc) and O₂ molecules.", "Magnetism: no moments. No lower state came from starting with parallel or opposed spins. Ho's 4f moment is left out, since its 4f electrons are held in the core.", "Band gap (BLYP): 0.49 eV, direct, at Γ."]}, "run_times": {"this_calculation": ["Our DFT code, BLYP single point, 10 runs (20 atoms): from 5 s (72 k-points, light settings) to 5.3 min (72 k-points, spin-polarised, light settings) on 4 vCPUs (AMD EPYC), summing to 13 min.", "Our DFT code, BLYP single point (40 atoms, 36 k-points, spin-polarised, light settings): 4.0 min on 16 vCPUs (AMD EPYC).", "Our DFT code, BLYP relaxation (20 atoms, 96 k-points, 7 steps): 53 s on 4 vCPUs (AMD EPYC).", "Our DFT code, BLYP relaxation, 2 runs (20 atoms, 160 k-points, spin-polarised, 9 steps): 4.0 to 7.2 min each on 16 vCPUs (Intel Xeon).", "Our DFT code, BLYP single point with band energies (20 atoms, 96 k-points, bands at 126 k-points): 14 s on 16 vCPUs (Intel Xeon).", "Our DFT code, BLYP single point with band energies (20 atoms, 96 k-points, bands at 15 k-points): 9 s on 4 vCPUs (AMD EPYC).", "Together these used 5.1 vCPU-hours."]}}